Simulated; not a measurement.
{"subject": "A step of wet etching: the Ge–Si bond of Ge(OH)₃–SiH₃, attacked in water by NH₂O⁻, with 3 further water molecules", "context": "The cluster is a free molecule that stands for one site of SiGe, with no lattice to hold it. The etchant is met in alkalis with hydroxylamine. Clusters and etchants are crossed systematically, so this needn't be a workable etch, and one step's rate isn't a film's etch rate.", "cluster_smiles": "[OH][Ge:1]([OH])([OH])[SiH3:2]", "etchant_smiles": "[O-:3]N", "numbered_atoms": "1 is the centre, 2 leaves it, and 3 or an atom like it attacks. Protons on N, O, S and halogens are free to move, so the names are of the starting forms.", "total_charge": -1, "method": {"search": "A learned potential (OrbMol-v2), with a correction for the solvent that we fitted to DFT, searched at random for the complexes, intermediates and saddles, with protons passing directly or by way of the other molecules. It kept only paths on which the named etchant breaks the named bond, though a water may bind the centre too, and which leave the cluster's other bonds whole. So an attack by another of the molecules, on another bond or on a capping group may be faster. Most of that search ran on a quicker network that we taught to copy the potential, which then refined the lowest. All structures are closed shells, so no path by way of radicals, or of the solid's own electrons and holes, was searched.", "structures_and_vibrations": "B3LYP-D4 in PySCF, in a C-PCM continuum of water with SMD's radii (but at least 2 Å for metals), then converged the lowest candidates, followed each saddle downhill to both its ends by relaxations in short steps, and gave the vibrations, by differences of its forces. Its basis is def2-SVP on H to F, and def2-TZVP on heavier atoms without the main groups' f functions, with diffuse functions on N, chalcogens and halogens. Every structure, vibration and energy here is from DFT or beyond. ", "energies": "Final energies are single points by PySCF, in the def2-TZVPD basis with density fitting, in SMD's continuum of water at 25 °C, with SMD18's radii for Br and I and at least 2 Å for each metal. Elements past Kr have def2's scalar-relativistic core potentials, and there is no other relativity, no spin–orbit coupling and no counterpoise correction. The second continuum is C-PCM, with 1.2 times the van der Waals radii (1.32 Å for H, and at least 2.4 Å for metals) and no surface tensions. The values in a vacuum are on the same structures. There most ions with two or more negative charges don't bind their last electrons, which only the basis holds in. CCSD(T) is a composite estimate of its basis limit in a vacuum, with ωB97M-V's solvation energy added: Hartree–Fock in quadruple zeta, MP2's correlation extrapolated from triple and quadruple zeta (both by PySCF), and Psi4's DLPNO-CCSD(T) less its local MP2 in triple zeta, with its normal cut-offs, but for a tight one on pairs and looser ones on triples. The bases are jun-cc-pV(n+d)Z for H, B to F and Al to Cl, cc-pwCVnZ for the d block, and aug-cc-pwCVnZ less its highest diffuse shell for the heavier p block, with core potentials from Cu on. The d block's outer cores and the heavier p block's d shells are correlated, and other cores are frozen. On 14 small reactions of ours, the local approximation was 0.014 eV (0.6% of their mean size) from canonical CCSD(T) on average, and at most 0.04 eV (3%), and bound every complex a little too weakly.", "charges_and_bond_orders": "Charges, Wiberg's bond orders (both in intrinsic atomic orbitals) and frontier levels are ωB97M-V's in SMD. Atoms are numbered by their lines in that point's own structure, and angles are in degrees.", "free_energies": "A free energy adds to each method's energy the zero-point and thermal terms of a rigid rotor and harmonic oscillator, with Grimme's free-rotor entropy for soft modes, at 1 mol/L. Each state is the lowest arrangement that was found for it, with no symmetry number or entropy of conformers, so values are for one bond. Changes of conformer and of hydrogen bonds, the moves of protons away from an intermediate's centre or within the reactants' and products' complexes, and a metal's uptake of water are all taken to be fast.", "barriers_and_rates": "The barrier is the largest rise in free energy along the path, from the separate reactants, their complex, or any intermediate that is reached before that rise's top. B3LYP-D4, with estimated thermal terms, judges which minima off the path are so reached. But where such a minimum seemed deep enough to raise the barrier, and its way in lay within about 30 kJ/mol of that top, ωB97M-V at 25 °C settles it for all methods. Every method's barrier is along the path that is lowest by ωB97M-V, which needn't be its own lowest. Rates are Eyring's, with no tunnelling or recrossing. The continuum is that of pure water at 25 °C at every temperature, which is a rough stand-in for a hot or concentrated bath, and its own entropy is counted in the energy. Bringing molecules together costs a gas's entropy here, so a barrier from the separate reactants probably grows too fast with temperature, by roughly 15 kJ/mol in 100 K, and these rates give no reliable activation energy."}, "known_errors": "These calculations missed their check against measurements, in every method. On 31 measured rates of molecules in water, ωB97M-V's barriers are 13 kJ/mol (17%) off on average, which is over a hundredfold in rate. It orders 49 of 53 clearly different pairs of molecules' rates rightly, but its differences are about as far off as the measured ones are large. Against 19 etch rates of Si, Ge and their compounds, each taken as one site's barrier, it's 27 kJ/mol (30%) off, and orders only 16 of 21 clear pairs rightly, so it doesn't predict selectivities. Its 22 activation energies are 30 kJ/mol (51%) too low on average. No molecule tested an oxidation, fluoride's attack on Si, or any bond of Si or Ge but Si–O, and nothing tested HfO₂, ZrO₂, a low-k film or any III–V compound but AlN. For bonds of Ge, ωB97M-V rightly makes SiGe slower than Si in TMAH, but with a barrier 40 kJ/mol (46%) too high. That of Ge in H₂O₂ is 57 (83%) too high, which wrongly makes it slower than Si there, though it really etches far faster. In our own tests, three new searches in place of the one, with an earlier and less thorough way of following them up, moved 102 barriers by 4 kJ/mol (6%) on average, 13 of them by over 10, and by at most 26. Converging and vibrating the structures again in a triple-zeta basis on every atom moved 21 smaller cases' barriers by 1.2 kJ/mol (1.4%) on average, and by at most 4. The forces leave out the grid's response. Adding it, on a finer grid, moved 34 structures' free energies by 0.3 kJ/mol on average (0.4% of a typical barrier), and by at most 3.", "separate_reactants": {"about": "The zero of every level is the cluster alone at 1 mol/L, and the etchant together with its waters at 1 mol/L, each in the continuum. The etchant's waters are arranged as in a further search, for forms with fewer hydrogen bonds, whose softer vibrations lower the free energy. ", "cluster": {"centre": "Ge2", "centre's_charge": 1.35, "centre's_neighbours": [{"atoms": "Ge2–Si5", "group": "SiH₃, which leaves", "length_ang": 2.4, "bond_order": 0.9, "charge": 0.41}, {"atoms": "Ge2–O1", "group": "OH", "length_ang": 1.802, "bond_order": 0.75, "charge": -0.89, "hydrogen_bonds_accepted": 0, "angle_from_the_leaving_atom": 115}, {"atoms": "Ge2–O3", "group": "OH", "length_ang": 1.795, "bond_order": 0.76, "charge": -0.88, "hydrogen_bonds_accepted": 0, "angle_from_the_leaving_atom": 117}, {"atoms": "Ge2–O4", "group": "OH", "length_ang": 1.808, "bond_order": 0.73, "charge": -0.89, "hydrogen_bonds_accepted": 0, "angle_from_the_leaving_atom": 114}], "highest_filled_eV": -10.209, "lowest_empty_eV": 0.716}, "etchant_with_its_waters": {"molecules": "H₂NO⁻ + 3 H₂O", "highest_filled_eV": -8.154, "imaginary_modes_counted_as_real_per_cm": ["20i"]}}, "mechanism": "associative: the centre takes a new group, and the bond breaks afterwards", "lowest_path_found": [{"point": "the reactants' complex", "molecules": "GeSiH₅O₃⁻ + H₃NO + 3 H₂O", "free_energy_at_25_C_kJ_per_mol": {"ωB97M-V": -4.6, "PBE0-D3(BJ)": -11.2, "r²SCAN-D4": -12.6, "LC-ωPBE-D3(BJ)": -4.6, "ωB97M-V in C-PCM": -16.1}, "energy_without_thermal_terms_by_ωB97M-V_kJ_per_mol": -75.9, "centre": "Ge2", "centre's_charge": 1.3, "centre's_neighbours": [{"atoms": "Ge2–Si5", "group": "SiH₃, which leaves", "length_ang": 2.397, "bond_order": 0.9, "charge": 0.36}, {"atoms": "Ge2–O1", "group": "OH", "length_ang": 1.822, "bond_order": 0.7, "charge": -0.93, "hydrogen_bonds_accepted": 0, "angle_from_the_leaving_atom": 110}, {"atoms": "Ge2–O3", "group": "O", "length_ang": 1.756, "bond_order": 0.9, "charge": -0.97, "hydrogen_bonds_accepted": 3, "angle_from_the_leaving_atom": 115}, {"atoms": "Ge2–O4", "group": "OH", "length_ang": 1.807, "bond_order": 0.76, "charge": -0.93, "hydrogen_bonds_accepted": 0, "angle_from_the_leaving_atom": 111}]}, {"point": "saddle 1", "what": "Between the two ends of its descents, Ge2–O6 forms.", "unstable_mode_per_cm": "40i", "that_mode_mostly_changes": ["Ge2–O6"], "free_energy_at_25_C_kJ_per_mol": {"ωB97M-V": 5.3, "PBE0-D3(BJ)": 5.9, "r²SCAN-D4": 0.5, "LC-ωPBE-D3(BJ)": 8.7, "ωB97M-V in C-PCM": -1.1}, "energy_without_thermal_terms_by_ωB97M-V_kJ_per_mol": -64.3, "centre": "Ge2", "centre's_charge": 1.3, "centre's_neighbours": [{"atoms": "Ge2–Si5", "group": "SiH₃, which leaves", "length_ang": 2.372, "bond_order": 0.91, "charge": 0.41}, {"atoms": "Ge2–O1", "group": "OH", "length_ang": 1.84, "bond_order": 0.69, "charge": -0.92, "hydrogen_bonds_accepted": 0, "angle_from_the_leaving_atom": 105}, {"atoms": "Ge2–O3", "group": "OH", "length_ang": 1.808, "bond_order": 0.75, "charge": -0.91, "hydrogen_bonds_accepted": 0, "angle_from_the_leaving_atom": 121}, {"atoms": "Ge2–O4", "group": "OH", "length_ang": 1.81, "bond_order": 0.73, "charge": -0.89, "hydrogen_bonds_accepted": 1, "angle_from_the_leaving_atom": 118}, {"atoms": "Ge2–O6", "group": "O(N)", "length_ang": 2.538, "bond_order": 0.16, "charge": -0.64, "hydrogen_bonds_accepted": 2, "angle_from_the_leaving_atom": 72}], "other_imaginary_modes_counted_as_real_per_cm": ["8i"]}, {"point": "intermediate 1", "what": "an adduct", "molecules": "GeSiH₈NO₄⁻ + 3 H₂O", "free_energy_at_25_C_kJ_per_mol": {"ωB97M-V": 3.1, "PBE0-D3(BJ)": 6.8, "r²SCAN-D4": -0.2, "LC-ωPBE-D3(BJ)": 10.1, "ωB97M-V in C-PCM": -5.7}, "energy_without_thermal_terms_by_ωB97M-V_kJ_per_mol": -77.4, "centre": "Ge2", "centre's_charge": 1.3, "centre's_neighbours": [{"atoms": "Ge2–Si5", "group": "SiH₃, which leaves", "length_ang": 2.392, "bond_order": 0.89, "charge": 0.36}, {"atoms": "Ge2–O1", "group": "OH", "length_ang": 1.829, "bond_order": 0.71, "charge": -0.9, "hydrogen_bonds_accepted": 0, "angle_from_the_leaving_atom": 122}, {"atoms": "Ge2–O3", "group": "OH", "length_ang": 1.917, "bond_order": 0.56, "charge": -0.89, "hydrogen_bonds_accepted": 1, "angle_from_the_leaving_atom": 96}, {"atoms": "Ge2–O4", "group": "OH", "length_ang": 1.828, "bond_order": 0.7, "charge": -0.88, "hydrogen_bonds_accepted": 1, "angle_from_the_leaving_atom": 124}, {"atoms": "Ge2–O6", "group": "O(N)", "length_ang": 2.073, "bond_order": 0.41, "charge": -0.64, "hydrogen_bonds_accepted": 1, "angle_from_the_leaving_atom": 84}]}, {"point": "saddle 2", "what": "Between the two ends of its descents, Ge2–Si5 breaks.", "unstable_mode_per_cm": "98i", "that_mode_mostly_changes": ["Ge2–Si5"], "free_energy_at_25_C_kJ_per_mol": {"ωB97M-V": 94.9, "PBE0-D3(BJ)": 94.5, "r²SCAN-D4": 93.3, "LC-ωPBE-D3(BJ)": 112.0, "ωB97M-V in C-PCM": 78.9}, "energy_without_thermal_terms_by_ωB97M-V_kJ_per_mol": 17.1, "centre": "Ge2", "centre's_charge": 1.71, "centre's_neighbours": [{"atoms": "Ge2–Si5", "group": "SiH₃, which leaves", "length_ang": 3.452, "bond_order": 0.14, "charge": -0.27}, {"atoms": "Ge2–O1", "group": "OH", "length_ang": 1.784, "bond_order": 0.77, "charge": -0.86, "hydrogen_bonds_accepted": 0, "angle_from_the_leaving_atom": 77}, {"atoms": "Ge2–O3", "group": "OH", "length_ang": 1.796, "bond_order": 0.73, "charge": -0.85, "hydrogen_bonds_accepted": 1, "angle_from_the_leaving_atom": 74}, {"atoms": "Ge2–O4", "group": "OH", "length_ang": 1.77, "bond_order": 0.8, "charge": -0.89, "hydrogen_bonds_accepted": 0, "angle_from_the_leaving_atom": 85}, {"atoms": "Ge2–O6", "group": "O(N)", "length_ang": 1.812, "bond_order": 0.68, "charge": -0.62, "hydrogen_bonds_accepted": 0, "angle_from_the_leaving_atom": 169}]}, {"point": "intermediate 2", "what": "an intermediate with the bond broken and a new group on the centre", "molecules": "GeH₅NO₄ + SiH₃⁻ + 3 H₂O", "free_energy_at_25_C_kJ_per_mol": {"ωB97M-V": 83.8, "PBE0-D3(BJ)": 83.6, "r²SCAN-D4": 81.4, "LC-ωPBE-D3(BJ)": 100.7, "ωB97M-V in C-PCM": 73.0}, "energy_without_thermal_terms_by_ωB97M-V_kJ_per_mol": 6.6, "centre": "Ge2", "centre's_charge": 1.76, "centre's_neighbours": [{"atoms": "Ge2–Si5", "group": "SiH₃, which leaves", "length_ang": 4.191, "bond_order": 0, "charge": -0.27}, {"atoms": "Ge2–O1", "group": "OH", "length_ang": 1.766, "bond_order": 0.81, "charge": -0.9, "hydrogen_bonds_accepted": 0, "angle_from_the_leaving_atom": 47}, {"atoms": "Ge2–O3", "group": "OH", "length_ang": 1.759, "bond_order": 0.82, "charge": -0.89, "hydrogen_bonds_accepted": 0, "angle_from_the_leaving_atom": 94}, {"atoms": "Ge2–O4", "group": "OH", "length_ang": 1.768, "bond_order": 0.81, "charge": -0.88, "hydrogen_bonds_accepted": 0, "angle_from_the_leaving_atom": 155}, {"atoms": "Ge2–O6", "group": "O(N)", "length_ang": 1.826, "bond_order": 0.64, "charge": -0.6, "hydrogen_bonds_accepted": 1, "angle_from_the_leaving_atom": 78}]}, {"point": "saddle 3", "what": "Between the two ends of its descents, H11 moves from O1 to Si5.", "unstable_mode_per_cm": "999i", "that_mode_mostly_changes": ["O1–H11", "Si5–H11"], "free_energy_at_25_C_kJ_per_mol": {"ωB97M-V": 87.4, "PBE0-D3(BJ)": 82.1, "r²SCAN-D4": 74.4, "LC-ωPBE-D3(BJ)": 99.5, "ωB97M-V in C-PCM": 72.6}, "energy_without_thermal_terms_by_ωB97M-V_kJ_per_mol": 27.2, "centre": "Ge2", "centre's_charge": 1.74, "centre's_neighbours": [{"atoms": "Ge2–Si5", "group": "SiH₃, which leaves", "length_ang": 4.228, "bond_order": 0, "charge": -0.04}, {"atoms": "Ge2–O1", "group": "OH", "length_ang": 1.751, "bond_order": 0.85, "charge": -0.92, "hydrogen_bonds_accepted": 1, "angle_from_the_leaving_atom": 39}, {"atoms": "Ge2–O3", "group": "OH", "length_ang": 1.767, "bond_order": 0.81, "charge": -0.89, "hydrogen_bonds_accepted": 0, "angle_from_the_leaving_atom": 141}, {"atoms": "Ge2–O4", "group": "OH", "length_ang": 1.78, "bond_order": 0.78, "charge": -0.89, "hydrogen_bonds_accepted": 0, "angle_from_the_leaving_atom": 77}, {"atoms": "Ge2–O6", "group": "O(N)", "length_ang": 1.825, "bond_order": 0.65, "charge": -0.64, "hydrogen_bonds_accepted": 0, "angle_from_the_leaving_atom": 112}], "other_changing_bonds": [{"atoms": "O1–H11", "length_ang": 1.186, "bond_order": 0.43}, {"atoms": "Si5–H11", "length_ang": 1.885, "bond_order": 0.5}]}, {"point": "the products' complex", "molecules": "GeH₆NO₅⁻ + SiH₄ + 2 H₂O", "free_energy_at_25_C_kJ_per_mol": {"ωB97M-V": -30.6, "PBE0-D3(BJ)": -9.7, "r²SCAN-D4": -26.7, "LC-ωPBE-D3(BJ)": -19.9, "ωB97M-V in C-PCM": -39.1}, "energy_without_thermal_terms_by_ωB97M-V_kJ_per_mol": -101.9, "centre": "Ge2", "centre's_charge": 1.69, "centre's_neighbours": [{"atoms": "Ge2–Si5", "group": "SiH₄, which leaves", "length_ang": 4.268, "bond_order": 0, "charge": 0.56}, {"atoms": "Ge2–O1", "group": "OH", "length_ang": 1.816, "bond_order": 0.7, "charge": -0.87, "hydrogen_bonds_accepted": 1}, {"atoms": "Ge2–O3", "group": "OH", "length_ang": 1.874, "bond_order": 0.59, "charge": -0.89, "hydrogen_bonds_accepted": 1}, {"atoms": "Ge2–O4", "group": "OH", "length_ang": 1.824, "bond_order": 0.69, "charge": -0.91, "hydrogen_bonds_accepted": 0}, {"atoms": "Ge2–O6", "group": "O(N)", "length_ang": 1.956, "bond_order": 0.52, "charge": -0.68, "hydrogen_bonds_accepted": 0}, {"atoms": "Ge2–O10", "group": "OH", "length_ang": 1.823, "bond_order": 0.69, "charge": -0.91, "hydrogen_bonds_accepted": 0}]}], "barrier": {"at_25_C_kJ_per_mol": {"ωB97M-V": 99.4, "PBE0-D3(BJ)": 105.7, "r²SCAN-D4": 105.9, "LC-ωPBE-D3(BJ)": 116.7, "ωB97M-V in C-PCM": 95.0}, "range_over_the_methods_kJ_per_mol": 21.7, "that_range_as_percent_of_ωB97M-V's_barrier": 22, "by_ωB97M-V_it_runs": "from the reactants' complex to saddle 2", "its_parts_by_ωB97M-V_kJ_per_mol": {"energy_in_a_vacuum": 69.4, "the_continuum": 23.7, "zero_point_energy": -1.2, "thermal_enthalpy": -2.9, "minus_T_times_entropy": 10.5}, "the_same_rise_by_the_structures'_B3LYP-D4_kJ_per_mol": 133.9}, "rates": [{"celsius": 25, "barrier_by_ωB97M-V_kJ_per_mol": 99.4, "log10_of_the_rate_per_second_with_1_mol_per_L_of_etchant": {"ωB97M-V": -4.6, "PBE0-D3(BJ)": -5.7, "r²SCAN-D4": -5.8, "LC-ωPBE-D3(BJ)": -7.6, "ωB97M-V in C-PCM": -3.8}, "log10_of_the_dilute_rate_constant_from_the_separate_reactants_by_ωB97M-V_L_per_mol_s": -3.8}, {"celsius": 80, "barrier_by_ωB97M-V_kJ_per_mol": 106.8, "log10_of_the_rate_per_second_with_1_mol_per_L_of_etchant": {"ωB97M-V": -2.9, "PBE0-D3(BJ)": -3.0, "r²SCAN-D4": -3.0, "LC-ωPBE-D3(BJ)": -5.5, "ωB97M-V in C-PCM": -1.4}}], "net_reaction": {"about": "That bond's reaction with the neutral reagent, between separate molecules in the continuum with no explicit water, each at 1 mol/L but for water, which is pure. Against eight measured equilibria, ωB97M-V's net reactions are 28 kJ/mol (109%) too favourable for the four in which HF replaces a borate's OH, and 6 (47%) off on average for the rest.", "smiles": "NO + [OH][Ge]([OH])([OH])[SiH3] >> N[O][Ge]([OH])([OH])[OH] + [SiH4]", "free_energy_at_25_C_kJ_per_mol": {"ωB97M-V": -17.9, "PBE0-D3(BJ)": -3.1, "r²SCAN-D4": -16.6, "LC-ωPBE-D3(BJ)": -10.8, "CCSD(T)": -15.4, "ωB97M-V in C-PCM": -21.6}, "energy_without_thermal_terms_by_ωB97M-V_kJ_per_mol": -11.9}, "other_saddles_or_held_points": {"about": "These are the structures' own B3LYP-D4 energies, with no thermal terms, above the reactants' complex. None is on the paths above.", "list": [{"between": ["intermediate 1", "a side reaction's product"], "is_a_saddle": true, "energy_kJ_per_mol": 21.7, "changing_bonds_ang": ["Ge–O 2.33", "Si–O 2.96"]}, {"between": ["intermediate 1", "an adduct"], "is_a_saddle": true, "energy_kJ_per_mol": 89.7, "changing_bonds_ang": ["Ge–O 2.21", "N–H 1.10", "O–H 1.52", "O–H 1.45", "O–H 1.06"]}, {"between": ["the reactants' complex", "an adduct"], "is_a_saddle": true, "energy_kJ_per_mol": 104.8, "changing_bonds_ang": ["Ge–O 2.38", "O–H 1.45", "O–H 1.06"]}, {"between": ["an adduct", "a side reaction's product"], "is_a_saddle": true, "energy_kJ_per_mol": 116.7, "changing_bonds_ang": ["Ge–O 2.10", "Ge–O 2.59"]}, {"between": ["the products' complex", "an intermediate with the bond broken and a new group on the centre"], "is_a_saddle": true, "energy_kJ_per_mol": 138.9, "changing_bonds_ang": ["Si–H 1.82", "O–H 1.27"]}, {"between": ["an intermediate with the bond broken and a new group on the centre", "an adduct"], "is_a_saddle": true, "energy_kJ_per_mol": 141.1, "changing_bonds_ang": ["Ge–Si 3.36"]}]}, "starts_in_the_search": 7963, "doubts": ["Some of these results are doubtful; see the notes after them."], "series": ["Ge–SiH₃, with OH or SiH₃ on the centre, in which what changes is the number of SiH₃ groups on the centre", "Ge–SiH₃, with H or OH on the centre, in which what changes is the number of OH groups on the centre", "Ge–SiH₃, with OH or F on the centre, in which what changes is the number of F groups on the centre", "M(OH)₃–M′H₃, in which what changes is the elements M and M′", "Ge(OH)₃–SiH₃ with each etchant"], "structures_ang": {"the separate cluster": ["O -1.385 -1.308 1.090", "Ge -0.523 0.125 0.419", "O -1.978 1.059 -0.066", "O 0.119 1.086 1.810", "Si 1.091 -0.348 -1.293", "H -0.780 -2.038 1.298", "H -1.753 1.912 -0.469", "H 1.022 0.824 2.055", "H 0.416 -1.147 -2.342", "H 2.199 -1.111 -0.672", "H 1.572 0.945 -1.831"], "the reactants' complex": ["O -0.034 -2.074 -1.179", "Ge 0.257 -0.286 -0.982", "O 0.300 0.126 0.724", "O 1.922 -0.103 -1.660", "Si -1.327 0.954 -2.285", "O 2.684 0.359 1.711", "N 3.538 0.265 0.572", "O -1.566 -1.043 2.138", "O -2.482 -2.583 0.092", "O -0.848 2.464 1.234", "H -0.909 -2.316 -0.794", "H 1.743 0.260 1.336", "H 2.569 0.025 -0.904", "H -1.315 0.474 -3.690", "H -0.989 2.399 -2.257", "H -2.682 0.753 -1.712", "H 4.193 -0.500 0.764", "H 4.101 1.121 0.563", "H -0.841 -0.571 1.609", "H -2.167 -0.340 2.425", "H -3.187 -2.101 -0.367", "H -2.244 -2.011 0.868", "H -0.389 1.595 1.026", "H -0.327 3.133 0.768"], "saddle 1": ["O -2.988 -0.150 1.271", "Ge -1.384 -0.242 0.374", "O -1.821 -1.577 -0.764", "O -1.433 1.350 -0.486", "Si 0.256 -0.547 2.060", "O 0.904 -0.227 -0.724", "N 1.078 1.100 -1.218", "O 3.307 -1.194 -0.299", "O 0.279 -1.853 -2.617", "O -1.820 3.432 1.242", "H -3.731 0.013 0.669", "H -1.124 -1.759 -1.433", "H -0.508 1.493 -0.880", "H 1.047 -1.765 1.768", "H -0.383 -0.715 3.394", "H 1.122 0.654 2.106", "H 1.427 1.038 -2.181", "H 1.831 1.539 -0.676", "H 2.368 -0.845 -0.429", "H 3.274 -1.685 0.534", "H 0.816 -2.652 -2.511", "H 0.620 -1.204 -1.910", "H -1.457 3.125 2.086", "H -1.679 2.671 0.623"], "intermediate 1": ["O -1.029 2.124 0.394", "Ge -0.453 0.413 0.105", "O -2.184 -0.283 0.547", "O -0.634 -0.114 -1.636", "Si 0.734 -0.827 1.771", "O 1.425 1.121 -0.412", "N 1.685 1.145 -1.817", "O -0.639 -2.894 -1.646", "O 1.609 3.588 0.481", "O -2.364 -2.953 0.590", "H -0.279 2.746 0.378", "H -2.867 0.048 -0.055", "H 0.181 0.245 -2.083", "H -0.174 -1.503 2.735", "H 1.630 0.086 2.525", "H 1.562 -1.859 1.095", "H 2.615 0.736 -1.949", "H 1.767 2.129 -2.098", "H -1.209 -3.048 -0.862", "H -0.605 -1.911 -1.706", "H 1.655 2.630 0.186", "H 1.881 3.579 1.410", "H -2.320 -1.955 0.615", "H -1.988 -3.244 1.433"], "saddle 2": ["O 1.510 -1.348 2.330", "Ge 0.677 -0.939 0.805", "O -1.107 -0.732 0.869", "O 1.553 0.182 -0.246", "Si 0.083 1.832 2.776", "O 0.904 -2.575 0.061", "N 0.490 -2.695 -1.307", "O -1.969 0.680 -1.450", "O 0.093 2.398 -0.853", "O -0.246 -0.674 -3.101", "H -0.280 -3.373 -1.295", "H -1.806 0.151 -0.641", "H 1.039 1.008 -0.461", "H -0.010 3.078 1.898", "H 1.383 2.189 3.482", "H -0.877 2.285 3.866", "H 0.035 -1.358 -2.431", "H 1.270 -3.172 -1.770", "H 1.356 -0.617 2.956", "H -1.436 0.207 -2.135", "H -0.730 1.894 -1.077", "H -0.070 2.755 0.038", "H -1.221 0.006 1.513", "H -0.642 -1.183 -3.825"], "intermediate 2": ["O 0.116 -0.134 -1.959", "Ge -0.882 -1.077 -0.848", "O -2.504 -0.480 -0.521", "O -1.096 -2.705 -1.504", "Si 0.876 2.717 -0.566", "O -0.058 -1.145 0.779", "N 1.307 -1.602 0.717", "O 1.496 -3.618 -1.233", "O -0.423 1.028 2.429", "O -2.471 1.881 0.784", "H 0.399 0.764 -1.556", "H -2.505 0.418 -0.083", "H -0.218 -3.163 -1.544", "H 1.802 3.844 -1.009", "H 1.336 2.666 0.895", "H -0.363 3.582 -0.320", "H 2.066 -3.337 -1.966", "H 1.885 -0.754 0.693", "H -0.275 0.220 1.883", "H 1.584 -2.900 -0.547", "H 1.464 -2.027 1.635", "H 0.272 1.641 2.131", "H -1.798 1.634 1.467", "H -2.013 2.549 0.245"], "saddle 3": ["O 0.118 0.749 -0.288", "Ge -1.201 -0.304 0.181", "O -2.734 0.511 0.508", "O -1.608 -1.537 -1.036", "Si 2.115 -0.155 -2.438", "O -0.795 -1.130 1.757", "N 0.403 -1.929 1.686", "O 0.643 -3.156 -0.829", "O 0.179 3.196 0.809", "O -2.345 2.868 1.794", "H 0.874 0.384 -1.125", "H -2.612 1.367 1.002", "H -0.863 -2.181 -1.128", "H 2.449 -1.639 -2.444", "H 3.516 0.418 -2.434", "H 1.746 0.026 -3.896", "H 1.322 -2.685 -1.343", "H 1.152 -1.349 2.080", "H 0.207 3.847 0.092", "H 0.691 -2.755 0.082", "H 0.241 -2.676 2.368", "H 0.202 2.308 0.357", "H -2.276 2.752 2.754", "H -1.421 3.069 1.491"], "the products' complex": ["O 0.493 1.036 -0.176", "Ge 0.079 0.023 -1.625", "O -1.521 0.985 -1.796", "O 0.627 0.544 -3.285", "Si -0.053 -1.524 2.350", "O 1.734 -0.993 -1.390", "N 2.627 -0.466 -0.408", "O -3.119 1.295 0.405", "O -0.857 2.352 1.756", "O -0.832 -1.554 -1.545", "H 1.404 0.721 0.076", "H -2.584 1.141 -0.414", "H 1.499 0.152 -3.452", "H -1.352 -1.122 1.764", "H -0.294 -2.462 3.477", "H 0.660 -0.329 2.861", "H 3.495 -0.223 -0.896", "H -2.035 0.660 -2.549", "H 2.859 -1.243 0.218", "H -2.460 1.677 1.020", "H -0.617 1.935 2.597", "H 0.776 -2.201 1.325", "H -0.332 1.863 1.070", "H -0.195 -2.267 -1.382"]}, "notes_on_the_results": {"doubts": ["The structures' own method gives a barrier 34 kJ/mol higher, so ωB97M-V's own saddle may lie elsewhere."]}, "run_times": ["search by a learned potential (OrbMol-v2) plus a model of solvation (24 atoms): 601 s on 32 vCPUs (AMD EPYC).", "convergence of saddles, with the descents to their ends, by B3LYP-D4 in C-PCM water, in PySCF, 7 runs (24 atoms): 589 to 2,002 s each on 8 vCPUs (AMD EPYC, Intel Xeon).", "relaxation of the lowest candidates by B3LYP-D4 in C-PCM water, in PySCF, 4 runs (24 atoms): 440 to 542 s each on 8 vCPUs (AMD EPYC, Intel Xeon).", "vibrations by B3LYP-D4 in C-PCM water, in PySCF, 7 runs (24 atoms): 670 to 1,251 s each on 16 vCPUs (AMD EPYC, Intel Xeon).", "def2-TZVPD single points in PySCF, in four functionals in SMD water, and in ωB97M-V also in C-PCM and a vacuum, 14 runs (5 to 24 atoms): 28 to 1,369 s each on 4 vCPUs (AMD EPYC).", "search by a learned potential (OrbMol-v2) plus a model of solvation, 3 runs (11 to 13 atoms): 79 to 217 s each on 16 vCPUs (AMD EPYC).", "relaxation of the lowest candidates by B3LYP-D4 in C-PCM water, in PySCF, 5 runs (5 to 13 atoms): 15 to 147 s each on 4 vCPUs (AMD EPYC).", "vibrations by B3LYP-D4 in C-PCM water, in PySCF, 5 runs (5 to 13 atoms): 13 to 236 s each on 4 vCPUs (AMD EPYC).", "search by a learned potential (OrbMol-v2) plus a model of solvation, 2 runs (5 atoms): 16 to 72 s each on 4 vCPUs (AMD EPYC)."]}